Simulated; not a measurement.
{"formula": "ZrO2", "space_group": "P2_1/c", "property": "relaxed structure and ground state", "method": {"name": "BEEF-vdW", "program": "VASP 6.6.1", "in_general": "The crystal is relaxed with density functional theory in VASP, a plane-wave PAW code, using BEEF-vdW, a nonlocal van der Waals functional that was trained on molecules, solids and surfaces, with spin. DFT starts from a learned potential's guess (PET-MAD or PET-OMat) where that lies near the starting structure, and from the starting structure too where the guess goes far. A few collinear magnetic orders are tried wherever a moment survives, and the relaxation keeps the starting symmetry unless such an order lowers it. All this is at 0 K, for perfectly ordered crystals, without zero-point energy, spin–orbit coupling or a Hubbard U. VASP gives the energies, forces and stresses, and our own optimiser moves the atoms and the cell, with the stress corrected for the finite cutoff."}, "values": {"volume_Å3_per_atom": 12.12, "density_g_per_cm3": 5.63, "formation_energy_eV_per_atom": -3.437, "band_gap_eV": 3.7, "least_direct_gap_eV": 3.73, "magnetic_order": "none"}, "structure": {"cell": {"a": 5.198, "b": 5.255, "c": 5.397, "beta": 99.35}, "sites": [["Zr", "4e", 0.2248, 0.0426, 0.2896], ["O", "4e", 0.0495, 0.7432, 0.5257], ["O", "4e", 0.4337, 0.1727, 0.6508]], "relaxed_in": "BEEF-vdW", "starting_structure": "a measured one from the Crystallography Open Database", "before_relaxation": {"space_group": "P2_1/c", "cell": {"a": 5.148, "b": 5.21, "c": 5.316, "beta": 99.21}, "sites": [["Zr", "4e", 0.2247, 0.0399, 0.2909], ["O", "4e", 0.051, 0.7401, 0.522], ["O", "4e", 0.432, 0.171, 0.658]]}}, "measured": ["Measured at 298 K: a = 5.148 Å, b = 5.210 Å, c = 5.316 Å and β = 99.21° (Suzuki-Muresan et al., Journal of Applied Crystallography, 2010; COD 2300296). The relaxed volume is 3.4% larger. In the measured cell, the relaxed fractional coordinates put every atom within 0.05 Å of its measured place."], "notes_on_the_results": {"notes": ["Relaxed ZrO₂: space group P2_1/c, 12 atoms in the primitive cell, 12.12 Å³ per atom, 5.63 g/cm³", "Neighbours: Zr has 7 O at 2.06 to 2.30 Å. O1 has 4 Zr at 2.17 to 2.30 Å. O2 has 3 Zr (1 at 2.06, 1 at 2.09 and 1 at 2.18 Å). The shortest Zr–Zr distance is 3.38 Å.", "Formation energy: −3.437 eV per atom, from hcp Zr (space group P6_3/mmc) and O₂ molecules.", "Magnetism: no moments survive from a start with parallel spins.", "Band gap (BEEF-vdW): 3.70 eV, indirect, from Γ to the zone-boundary point k = (0.5, 0, 0). The least direct gap is 3.73 eV, at a point near k = (0.44, 0, 0.14). Here k is in the reciprocal axes of the conventional cell."]}, "run_times": {"this_calculation": ["VASP, BEEF-vdW single point, 2 runs (12 atoms): 46 s (36 k-points, spin-polarised, light settings) and 49 s (126 k-points) on 16 vCPUs.", "The learned potential PET-OMat, finite-difference Hessian to precondition DFT's relaxation (12 atoms): 13 s on 4 vCPUs (AMD EPYC).", "VASP, BEEF-vdW relaxation (12 atoms, 36 k-points, 4 steps): 73 s on 16 vCPUs (AMD EPYC).", "VASP, BEEF-vdW single point with band energies (12 atoms, 72 k-points, bands at 187 k-points): 2.4 min on 16 vCPUs (Intel Xeon).", "Together these used 83 vCPU-minutes."]}}